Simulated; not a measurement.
{"formula": "KMn(CN)3", "space_group": "P2_1/c", "property": "lattice thermal conductivity", "of": {"temperature_K": 600}, "method": {"name": "the phonons' Boltzmann equation with three-phonon, four-phonon and isotope scattering but none by spins, and wave-like tunnelling between branches, on forces from r²SCAN", "program": "The DFT code, phono3py 4.13 and FourPhonon 1.3, with our own scripts for the force constants", "known_error": "In our tests near 300 K, some in PBEsol, crystals that were too anharmonic for this method or had imaginary modes came out at 0.3 to 4 times the measured value."}, "notes": ["The forces are those of the ferrimagnetic state that was calculated, at 0 K. Heat that the spins carry is left out, and so is their scattering of phonons. That scattering would lower the lattice's part, above all where the spins are disordered. In our test at 300 K, MnF₂, MnO and MnTe, and NiO and Fe₂O₃ with a U, came out at 0.7 to 1.4 times their measured conductivities, but Cr₂O₃ at 3.4 times.", "An element's sites are numbered in the order in which the structure lists them.", "Wavevectors q are in the reciprocal axes of the conventional cell.", "The remaining notes are on the crystal's structure and ground state.", "r²SCAN can choose the wrong magnetic order, or give one to a crystal that really has none."], "caution": "Some of these results are doubtful; see the notes after them.", "values": {"conductivity_W_per_m_K": null}, "structure": {"cell": {"a": 6.777, "b": 7.376, "c": 11.997, "beta": 123.34}, "sites": [["K", "4e", 0.2178, 0.0769, 0.7447], ["Mn", "2a", 0, 0, 0], ["Mn", "2d", 0.5, 0, 0.5], ["C", "4e", 0.2384, 0.1485, 0.4646], ["C", "4e", 0.3182, 0.7202, 0.9611], ["C", "4e", 0.3836, 0.0179, 0.3137], ["N", "4e", 0.0807, 0.2414, 0.4434], ["N", "4e", 0.205, 0.648, 0.4378], ["N", "4e", 0.3122, 0.032, 0.2002]], "relaxed_in": "r²SCAN", "starting_structure": "a measured one from the Crystallography Open Database"}, "ground_state": {"method": "r²SCAN", "program": "dft", "energy_above_hull_meV_per_atom": 138, "magnetic_order": "ferrimagnetic", "kind_of_order_is_decided_in_this_method": false}, "notes_on_the_results": {"notes": ["The conductivity isn't settled, since at 600 K the calculated widths of its phonons are on average 30.4% of their frequencies, counting none as over 100%, and we trust this perturbation theory only up to 8%. Without four-phonon scattering, whose calculated rates are unsure once they are so high, the mean width would be 8.5%. The fitted force constants give no imaginary phonon.", "The solution itself came to 1.12 W/(m K), as a mean over directions. That and the figures below may be far off, and count as no values. In our tests, crystals that were too anharmonic mostly came out at 0.4 to 0.9 times their measured conductivities, but CuI at 4 times. The force constants were fitted to the forces in 70 randomly displaced supercells, with Born charges found by perturbation theory with PBEsol+U, on the crystal as relaxed in that, with a U of 3.9 eV on Mn.", "By direction, the solution came to 1.03 W/(m K) along a, 1.12 along b and 1.16 along c, and its principal values are 1.03, 1.12 and 1.20. The lowest lies 5° from a.", "The heat capacity is 2.26 MJ/(m³ K). In displacements as large as classical thermal motion's, the cubic forces are 25% of the harmonic ones. The strongest bonds set that figure, which says little of a loosely held atom. Over all the modes, most of which carry little heat, the phonons' widths are on average 30.4% of their frequencies, and would be 8.5% without four-phonon scattering. Four-phonon collisions make 59% of the scattering of those that carry the heat.", "Half of the heat is carried by phonons below 39 cm⁻¹, and nine tenths below 128, in a spectrum that reaches 2098 and whose widest gap runs from 591 to 2054. Half is carried by free paths of over 1.5 nm, in modes that hold 0.65% of the heat capacity. Half is carried by phonons that are faster than 2.5 km/s, and half by those that live longer than 0.53 ps. These medians follow whichever modes still carry the heat, so more scattering can raise them.", "By frequency, in steps of 20 cm⁻¹ from zero, the shares of the heat are 10, 42, 22, 6, 5, 3, 2, 1, 1 and 2%, with 5% above 200. By branch, counted from the lowest at each wavevector, the first 6 carry 29, 20, 15, 6, 6 and 1%, and the other 90 together 22%.", "These are the 8 modes with the largest shares of the heat on this mesh of 147 wavevectors, each with its number of equivalent wavevectors, its frequency, speed and lifetime, and their joint share: branch 3 at q = (1/7, 0, −1/3), ×2, 38 cm⁻¹, 4.7 km/s, 1.4 ps, 5.2%; branch 2 at q = (0, 1/7, 0), ×2, 24 cm⁻¹, 3.4 km/s, 3.2 ps, 3.8%; branch 1 at q = (1/7, 1/7, 0), ×4, 16 cm⁻¹, 3.6 km/s, 1.2 ps, 3.7%; branch 1 at q = (1/7, 0, 0), ×2, 14 cm⁻¹, 4.9 km/s, 1.0 ps, 3.6%; branch 3 at q = (0, 1/7, 0), ×2, 30 cm⁻¹, 4.5 km/s, 1.4 ps, 3.0%; branch 2 at q = (1/7, 1/7, −1/3), ×4, 38 cm⁻¹, 2.9 km/s, 1.1 ps, 2.5%; branch 5 at q = (0, 0, 1/3), ×2, 54 cm⁻¹, 4.5 km/s, 0.74 ps, 2.4%; branch 5 at q = (0, 1/7, 1/3), ×4, 56 cm⁻¹, 4.0 km/s, 0.55 ps, 2.4%. The modes nearest Γ also stand for the longer waves that the mesh misses, so their shares, and those of the lowest frequencies, depend on the mesh. The four-phonon rates are sampled at random, so the lifetime and share of a mode that is scattered mostly that way can be far off.", "It would be 22% higher without four-phonon scattering, the same with one isotope of each element, and the same by relaxation times, which treat every collision as resisting the flow. Tunnelling between modes gives 87% of it, or 0.97 W/(m K), which is left out of the shares of the heat above. Our own correction for the longest sound waves, which phono3py's mesh samples poorly, gives 2% of the conductivity. In grains of 100 nm, whose walls scatter every phonon, it is 1.11 W/(m K), or 99% as much. That includes 0.97 W/(m K) of tunnelling, which was calculated again with the walls' scattering added to the modes' widths. Of the heat in those grains, tunnelling aside, half is carried below 39 cm⁻¹ and nine tenths below 131, and the lowest three branches carry 63%. With tunnelling, the conductivity within such a grain is 1.03 W/(m K) along a, 1.12 along b and 1.16 along c. Tunnelling isn't calculated again for the mean values without four-phonon scattering and with one isotope of each element, but is held at 0.97 W/(m K).", "By the fitted force constants, the lowest optical mode at Γ is 43 cm⁻¹, with 32% of its kinetic energy on Mn (17% on Mn2 and 15% on Mn1), 26% on K, 23% on N (12% on N1) and 18% on C; and the lowest mode of the waves that double the cell, at q = (0, 0, 1/2), is 19 cm⁻¹, with 30% of its kinetic energy on Mn (17% on Mn2 and 13% on Mn1), 28% on N (10% on N1), 21% on C and 21% on K. Under 40 cm⁻¹ the fit can be off by tens of cm⁻¹, and can hide a weak instability. A mode can be low because its atoms are heavy, so these shares needn't show which atom is held most loosely.", "At 600 K its phonons are strongly damped. Heat then also shifts their frequencies, which is left out, and can change the value by a third or more. The widths and the four-phonon share may be too high, and the conductivity too low, since the crystal has stiff bonds, with phonons up to 2098 cm⁻¹, and where such bonds swing, as in a molecular ion, this method can overstate four-phonon scattering.", "A separate calculation of its harmonic spectrum, by frozen waves, found no imaginary mode at its own wavevectors.", "The remaining notes are on the crystal's structure and ground state.", "The magnetic order is undecided, since the lowest states are too close to rank with confidence.", "Against the structure on which the magnetic orders were first compared, the lowest one's relaxation strains the crystal by up to 3.0% and shifts atoms by up to 0.08 Å.", "Calculated moments can open a gap as narrow as this crystal's in one that is really a metal, as r²SCAN's do in TaSe₂, though a real gap may also be wider."]}, "run_times": {"this_property": ["Drawing of randomly displaced supercells: 3 s on 4 vCPUs (AMD EPYC).", "r²SCAN single point, 74 runs (spin-polarised): from 61 s (96 atoms, 12 k-points) to 15 min (160 atoms, 16 k-points) on 16 vCPUs, summing to 6.1 h.", "PBEsol+U single point, 2 runs (32 atoms, 24 k-points, spin-polarised): 30 to 43 s each on 4 vCPUs.", "PBEsol+U single point (32 atoms, 72 k-points, spin-polarised): 10 s on 16 vCPUs (AMD EPYC).", "PBEsol+U search for the lowest filling of the orbitals (32 atoms, 6 k-points, spin-polarised, light settings): 2.0 min on 4 vCPUs (Intel Xeon).", "PBEsol+U relaxation (32 atoms, 24 k-points, spin-polarised, 6 steps): 19 s on 16 vCPUs (Intel Xeon).", "PBEsol+U single point with band energies, 2 runs (32 atoms, 72 k-points, spin-polarised): 41 s (bands at 54 k-points) and 46 s (bands at 25 k-points) on 16 vCPUs (Intel Xeon).", "PBEsol+U DFPT permittivity and Born charges with their ground state (32 atoms, 36 k-points, further k-points of its own for the field's response, spin-polarised): 8.8 min on 16 vCPUs (Intel Xeon).", "phono3py and FourPhonon, phonon Boltzmann transport with three-phonon scattering and randomly sampled four-phonon processes, after a fit of force constants to given forces (32 atoms, 147 three-phonon q-points): 8.3 min on 16 vCPUs (Intel Xeon).", "Together these used 103 vCPU-hours."]}}